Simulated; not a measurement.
{"material": "LaPd₅ on 3C-SiC(001)", "family": "contacts to silicon carbide", "design": {"semiconductor": "3C-SiC", "face": "(001)", "contact": "LaPd5"}, "name": "LaPd₅ on 3C-SiC(001)", "semiconductor": "3C-SiC", "semiconductor_face": "(001)", "contact": "LaPd5", "contact_structure": "relaxed from COD 1522597", "contact_space_group": "P6/mmm", "spin": "none, so any magnetic order is left out", "terminating_element": null, "segregated_element": null, "method": "Periodic cells of alternating semiconductor and contact, each with two interfaces and its own orientation of the contact, which takes the strain. The learned potential PET-MAD chose each cell's endings and arrangement. Our DFT code then relaxed all but the semiconductor's middle in r²SCAN (PAW, 480 eV). A barrier joins r²SCAN's Fermi level to the bulk's HSE06 band edges through the electrostatic potential in that middle, with spin–orbit coupling in the valence edge. It and the interface energy are means of the cell's two interfaces. The interface energy is against the bulk semiconductor and the strained contact, whose strain energy is the learned potential's, at the chemical potentials given, which are in the middle of any range that is left free, and against the pure element for any added atoms. That with no reservoir has each cell at the potentials that favour it least, of those that the two crystals allow. A relaxation has settled once its forces are under 0.12 eV/Å and the next step promises under 0.03 eV, or once they are under 0.35 eV/Å and two steps have gained under 0.03 eV.", "check_against_measurements": {"summary": "This method failed its comparison with measurements on such contacts. Against 8 published barriers of cleanly laid or reacted contacts on bare 6H-SiC, it was 0.39 eV off (root mean square), and 0.18 eV too high on average. Seven more, on oxygen-covered 3C-SiC, were 0.71 eV too low. Over all 15, the difference between two contacts was 0.51 eV off, which is worse than the 0.41 eV of predicting none, and had the right sign in only 12 of 23 pairs that differ by 0.2 eV or more. Most compounds, and interface energies, are unchecked. The calculated gaps are 0.11 to 0.14 eV under the measured ones in Hara's thesis (Kyoto University). So these values are this method's, and aren't known to be a real contact's.", "properties": {}}, "notes": ["every interface is clean and at 0 K; the search lets the outer 3 to 4 Å of each crystal mix, which for a reactive metal can take up most or all of the contact, as that may be only 11 Å thick", "the search is short and can miss the lowest arrangement, and the barriers have no image lowering or band bending", "the k-mesh is shifted to leave out the zone's centre, so states at a band's very edge aren't sampled; a negative barrier means that the Fermi level lies in the band, and its size is rough", "VASP supplied the band edges' small steps from the k-mesh to the true extrema, and the spin–orbit shift"], "electron_barrier_eV": 0.7, "hole_barrier_eV": 1.52, "hse06_band_gap_eV": 2.22, "interface_energy_J_per_m2": 0.76, "interface_energy_with_no_reservoir_J_per_m2": 1.1, "values_are": "means over the cells", "cells_without_a_result": 0, "barrier_standard_error_eV": 0.19, "barrier_standard_error_is": "from the 0.27 eV by which such a contact's cells usually scatter", "chemical_potentials_against_the_elements_eV": {"Si": -0.36, "C": -0.36, "La": -1.82, "Pd": -0.36}, "cells": [{"contact_face": "(11-21)", "contact_strains_percent": [5.2, -6.5], "area_angstrom2": 47.4, "formula": "C45La6Pd30Si50", "electron_barrier_eV": 0.71, "hole_barrier_eV": 1.51, "interface_energy_J_per_m2": 0.66, "rough_electron_barriers_at_the_semiconductors_upper_and_lower_faces_from_the_field_in_its_middle_eV": [0.78, 0.65], "k_mesh": [4, 4, 1], "largest_force_eV_per_angstrom": 0.049, "relaxation_settled": true, "thickest_mixed_layer_angstrom": 0.0, "contact_atoms": 36, "contact_atoms_over_3.6_angstrom_from_the_semiconductors": 25, "structure_from_the_learned_potential": {"lattice_angstrom": [[3.079, 6.157, 0.0], [-6.157, 3.079, 0.0], [2.135, -0.467, 35.426]], "species": ["Pd", "La", "Pd", "Pd", "Pd", "Pd", "Pd", "Si", "Si", "Si", "Si", "Si", "C", "C", "C", "C", "C", "Si", "Si", "Si", "Si", "Si", "C", "C", "C", "C", "C", "Si", "Si", "Si", "Si", "Si", "C", "C", "C", "C", "C", "Si", "Si", "Si", "Si", "Si", "C", "C", "C", "C", "C", "Si", "Si", "Si", "Si", "Si", "C", "C", "C", "C", "C", "Si", "Si", "Si", "Si", "Si", "C", "C", "C", "C", "C", "Si", "Si", "Si", "Si", "Si", "C", "C", "C", "C", "C", "Si", "Si", "Si", "Si", "Si", "C", "C", "C", "C", "C", "Si", "Si", "Si", "Si", "Si", "C", "C", "C", "C", "C", "Si", "Si", "Si", "Si", "Si", "Pd", "Pd", "Pd", "Pd", "La", "Pd", "Pd", "Pd", "Pd", "Pd", "La", "Pd", "La", "Pd", "Pd", "Pd", "Pd", "Pd", "La", "Pd", "Pd", "Pd", "Pd", "Pd", "La", "Pd", "Pd", "Pd", "Pd"], "cartesian_positions_angstrom": [[-1.662, 3.329, -14.112], [-2.96, 6.238, -13.285], [0.044, 4.702, -12.221], [0.148, 7.417, -12.159], [-0.017, 2.046, -12.136], [-3.254, 3.903, -11.956], [-3.039, 8.604, -11.874], [-1.53, 4.58, -10.428], [-1.518, 1.53, -10.353], [-1.465, 7.708, -10.393], [1.501, 4.661, -10.383], [-4.684, 4.623, -10.335], [-1.548, 6.146, -9.307], [1.544, 3.105, -9.279], [-1.528, 3.081, -9.262], [1.532, 6.162, -9.235], [-4.62, 3.075, -9.236], [-3.073, 6.163, -8.19], [-0.015, 6.162, -8.176], [0.004, 3.087, -8.171], [-3.072, 3.086, -8.167], [3.076, 6.15, -8.154], [-3.075, 4.629, -7.088], [-0.004, 4.624, -7.085], [0.004, 1.544, -7.083], [-3.084, 1.542, -7.084], [-3.079, 7.689, -7.08], [-4.615, 4.622, -5.991], [1.538, 4.618, -5.99], [-1.54, 1.541, -5.992], [-1.54, 7.697, -5.988], [-1.54, 4.622, -5.989], [-4.618, 3.081, -4.901], [1.538, 3.081, -4.9], [1.54, 6.158, -4.902], [-1.541, 3.08, -4.902], [-1.539, 6.159, -4.899], [0.0, 6.157, -3.81], [-3.079, 3.079, -3.81], [-3.079, 6.157, -3.81], [0.0, 0.0, -3.81], [0.0, 3.079, -3.81], [-3.079, 1.539, -2.721], [-3.079, 4.618, -2.721], [-3.079, 7.696, -2.721], [0.0, 1.539, -2.721], [0.0, 4.618, -2.721], [1.539, 4.618, -1.633], [-1.539, 1.539, -1.633], [-1.539, 4.618, -1.633], [-1.539, 7.696, -1.633], [-4.618, 4.618, -1.633], [1.539, 6.157, -0.544], [-1.539, 3.079, -0.544], [-1.539, 6.157, -0.544], [-4.618, 3.079, -0.544], [1.539, 3.079, -0.544], [-3.079, 6.157, 0.544], [0.0, 0.0, 0.544], [0.0, 3.079, 0.544], [0.0, 6.157, 0.544], [-3.079, 3.079, 0.544], [-3.079, 7.696, 1.633], [0.0, 1.539, 1.633], [0.0, 4.618, 1.633], [-3.079, 1.539, 1.633], [-3.079, 4.618, 1.633], [-1.539, 4.618, 2.721], [-1.539, 7.696, 2.721], [-4.618, 4.618, 2.721], [1.539, 4.618, 2.721], [-1.539, 1.539, 2.721], [-1.539, 6.157, 3.81], [-4.618, 3.079, 3.81], [1.539, 3.079, 3.81], [1.539, 6.157, 3.81], [-1.539, 3.079, 3.81], [0.001, 3.076, 4.901], [0.001, 6.156, 4.902], [-3.08, 3.075, 4.901], [-3.079, 6.154, 4.897], [0.001, 0.0, 4.9], [-3.071, 7.694, 5.983], [0.001, 4.615, 5.993], [0.002, 1.54, 5.997], [-3.089, 4.615, 5.988], [-3.075, 1.535, 6.002], [-1.552, 4.614, 7.069], [1.554, 4.61, 7.071], [-1.54, 7.692, 7.085], [-4.62, 4.618, 7.093], [-1.533, 1.537, 7.092], [1.568, 6.144, 8.164], [-1.56, 6.144, 8.162], [-1.552, 3.086, 8.173], [1.548, 3.08, 8.179], [-4.619, 3.076, 8.185], [-0.002, 6.057, 9.215], [-3.085, 3.098, 9.295], [-3.078, 6.149, 9.31], [-0.011, 3.218, 9.264], [-3.059, 9.184, 9.309], [-2.877, 1.504, 10.981], [-0.133, 1.581, 11.008], [-2.724, 7.656, 11.074], [-3.149, 4.609, 11.084], [0.606, 4.777, 11.88], [-4.144, 2.526, 13.05], [-1.967, 5.958, 13.233], [-1.54, 3.286, 12.982], [2.637, 4.97, 13.831], [0.932, 7.008, 13.768], [0.896, 1.667, 13.965], [-0.044, 4.683, 14.847], [-1.086, 7.322, 15.939], [2.127, 3.38, 15.891], [1.886, 6.017, 16.31], [-0.921, 2.461, 16.11], [-2.755, 4.169, 15.349], [-4.965, 4.161, 17.058], [0.551, 4.008, 18.215], [-2.936, 2.739, 17.969], [-2.593, 5.403, 17.875], [-2.759, 8.057, 18.384], [-0.902, 1.247, 18.803], [-0.539, 6.617, 19.288], [-4.636, 3.429, 20.468], [1.73, 5.51, 20.763], [-2.195, 1.893, 21.222], [-1.613, 4.087, 19.97], [-3.12, 6.276, 20.521]]}, "structure_relaxed_in_r2scan": {"lattice_angstrom": [[3.079, 6.157, 0.0], [-6.157, 3.079, 0.0], [2.14, -0.506, 35.451]], "species": ["Pd", "La", "Pd", "Pd", "Pd", "Pd", "Pd", "Si", "Si", "Si", "Si", "Si", "C", "C", "C", "C", "C", "Si", "Si", "Si", "Si", "Si", "C", "C", "C", "C", "C", "Si", "Si", "Si", "Si", "Si", "C", "C", "C", "C", "C", "Si", "Si", "Si", "Si", "Si", "C", "C", "C", "C", "C", "Si", "Si", "Si", "Si", "Si", "C", "C", "C", "C", "C", "Si", "Si", "Si", "Si", "Si", "C", "C", "C", "C", "C", "Si", "Si", "Si", "Si", "Si", "C", "C", "C", "C", "C", "Si", "Si", "Si", "Si", "Si", "C", "C", "C", "C", "C", "Si", "Si", "Si", "Si", "Si", "C", "C", "C", "C", "C", "Si", "Si", "Si", "Si", "Si", "Pd", "Pd", "Pd", "Pd", "La", "Pd", "Pd", "Pd", "Pd", "Pd", "La", "Pd", "La", "Pd", "Pd", "Pd", "Pd", "Pd", "La", "Pd", "Pd", "Pd", "Pd", "Pd", "La", "Pd", "Pd", "Pd", "Pd"], "cartesian_positions_angstrom": [[-1.662, 3.347, -14.157], [-2.981, 6.263, -13.286], [0.009, 4.68, -12.229], [0.147, 7.392, -12.17], [-0.055, 2.043, -12.113], [-3.187, 3.904, -11.944], [-3.045, 8.618, -11.84], [-1.497, 4.588, -10.395], [-1.544, 1.528, -10.334], [-1.443, 7.7, -10.382], [1.471, 4.648, -10.38], [-4.67, 4.62, -10.346], [-1.543, 6.148, -9.293], [1.541, 3.095, -9.274], [-1.53, 3.076, -9.244], [1.535, 6.158, -9.226], [-4.617, 3.076, -9.236], [-3.075, 6.16, -8.187], [-0.011, 6.16, -8.168], [0.006, 3.079, -8.165], [-3.073, 3.088, -8.161], [3.077, 6.144, -8.155], [-3.074, 4.628, -7.08], [-0.002, 4.619, -7.079], [0.006, 1.537, -7.078], [-3.085, 1.542, -7.078], [-3.079, 7.687, -7.075], [-4.615, 4.62, -5.99], [1.539, 4.616, -5.989], [-1.539, 1.539, -5.992], [-1.541, 7.696, -5.986], [-1.54, 4.62, -5.988], [-4.618, 3.08, -4.899], [1.538, 3.078, -4.899], [1.54, 6.157, -4.902], [-1.54, 3.079, -4.901], [-1.538, 6.158, -4.897], [0.0, 6.157, -3.81], [-3.079, 3.079, -3.81], [-3.079, 6.157, -3.81], [0.0, 0.0, -3.81], [0.0, 3.079, -3.81], [-3.079, 1.539, -2.721], [-3.079, 4.618, -2.721], [-3.079, 7.696, -2.721], [0.0, 1.539, -2.721], [0.0, 4.618, -2.721], [1.539, 4.618, -1.633], [-1.539, 1.539, -1.633], [-1.539, 4.618, -1.633], [-1.539, 7.696, -1.633], [-4.618, 4.618, -1.633], [1.539, 6.157, -0.544], [-1.539, 3.079, -0.544], [-1.539, 6.157, -0.544], [-4.618, 3.079, -0.544], [1.539, 3.079, -0.544], [-3.079, 6.157, 0.544], [0.0, 0.0, 0.544], [0.0, 3.079, 0.544], [0.0, 6.157, 0.544], [-3.079, 3.079, 0.544], [-3.079, 7.696, 1.633], [0.0, 1.539, 1.633], [0.0, 4.618, 1.633], [-3.079, 1.539, 1.633], [-3.079, 4.618, 1.633], [-1.539, 4.618, 2.721], [-1.539, 7.696, 2.721], [-4.618, 4.618, 2.721], [1.539, 4.618, 2.721], [-1.539, 1.539, 2.721], [-1.539, 6.157, 3.81], [-4.618, 3.079, 3.81], [1.539, 3.079, 3.81], [1.539, 6.157, 3.81], [-1.539, 3.079, 3.81], [0.002, 3.079, 4.9], [0.001, 6.159, 4.902], [-3.08, 3.076, 4.901], [-3.078, 6.157, 4.895], [0.002, 0.003, 4.899], [-3.067, 7.696, 5.977], [0.003, 4.619, 5.987], [0.002, 1.542, 5.991], [-3.089, 4.617, 5.981], [-3.074, 1.539, 5.996], [-1.552, 4.623, 7.057], [1.56, 4.616, 7.063], [-1.539, 7.696, 7.082], [-4.622, 4.622, 7.087], [-1.53, 1.54, 7.087], [1.571, 6.148, 8.152], [-1.558, 6.149, 8.15], [-1.546, 3.094, 8.154], [1.547, 3.087, 8.164], [-4.617, 3.078, 8.18], [-0.0, 6.071, 9.205], [-3.073, 3.126, 9.263], [-3.085, 6.142, 9.298], [-0.006, 3.234, 9.247], [-3.065, 9.175, 9.308], [-2.87, 1.552, 10.968], [-0.147, 1.596, 11.005], [-2.767, 7.64, 11.084], [-3.116, 4.595, 11.092], [0.553, 4.814, 11.894], [-4.187, 2.474, 13.041], [-2.019, 5.941, 13.295], [-1.579, 3.277, 12.976], [2.59, 4.966, 13.835], [0.9, 7.026, 13.811], [0.916, 1.644, 13.977], [-0.065, 4.664, 14.839], [-1.098, 7.317, 15.974], [2.126, 3.379, 15.902], [1.876, 6.012, 16.31], [-0.922, 2.453, 16.124], [-2.766, 4.142, 15.378], [-4.984, 4.174, 17.086], [0.56, 3.98, 18.218], [-2.954, 2.741, 17.961], [-2.582, 5.404, 17.887], [-2.755, 8.058, 18.388], [-0.96, 1.227, 18.808], [-0.541, 6.628, 19.342], [-4.618, 3.435, 20.455], [1.758, 5.515, 20.79], [-2.157, 1.906, 21.296], [-1.608, 4.067, 19.961], [-3.125, 6.277, 20.504]]}}, {"contact_face": "(11-20)", "contact_strains_percent": [-2.6, -5.9], "area_angstrom2": 75.8, "formula": "C72La10Pd48Si80", "electron_barrier_eV": 0.68, "hole_barrier_eV": 1.54, "interface_energy_J_per_m2": 0.87, "k_mesh": [4, 4, 1], "largest_force_eV_per_angstrom": 0.085, "relaxation_settled": true, "thickest_mixed_layer_angstrom": 0.0, "contact_atoms": 58, "contact_atoms_over_3.6_angstrom_from_the_semiconductors": 40, "structure_from_the_learned_potential": {"lattice_angstrom": [[6.157, 6.157, 0.0], [-6.157, 6.157, 0.0], [3.068, -0.56, 35.538]], "species": ["Pd", "Pd", "La", "La", "Pd", "Pd", "Pd", "Pd", "Pd", "Pd", "Pd", "Pd", "La", "La", "Pd", "Pd", "Pd", "Pd", "Pd", "Pd", "Si", "Si", "Si", "Si", "Si", "Si", "Si", "Si", "C", "C", "C", "C", "C", "C", "C", "C", "Si", "Si", "Si", "Si", "Si", "Si", "Si", "Si", "C", "C", "C", "C", "C", "C", "C", "C", "Si", "Si", "Si", "Si", "Si", "Si", "Si", "Si", "C", "C", "C", "C", "C", "C", "C", "C", "Si", "Si", "Si", "Si", "Si", "Si", "Si", "Si", "C", "C", "C", "C", "C", "C", "C", "C", "Si", "Si", "Si", "Si", "Si", "Si", "Si", "Si", "C", "C", "C", "C", "C", "C", "C", "C", "Si", "Si", "Si", "Si", "Si", "Si", "Si", "Si", "C", "C", "C", "C", "C", "C", "C", "C", "Si", "Si", "Si", "Si", "Si", "Si", "Si", "Si", "C", "C", "C", "C", "C", "C", "C", "C", "Si", "Si", "Si", "Si", "Si", "Si", "Si", "Si", "C", "C", "C", "C", "C", "C", "C", "C", "Si", "Si", "Si", "Si", "Si", "Si", "Si", "Si", "C", "C", "C", "C", "C", "C", "C", "C", "Si", "Si", "Si", "Si", "Si", "Si", "Si", "Si", "Pd", "Pd", "Pd", "Pd", "Pd", "Pd", "Pd", "Pd", "La", "La", "Pd", "Pd", "Pd", "Pd", "Pd", "Pd", "Pd", "Pd", "Pd", "Pd", "La", "La", "Pd", "Pd", "Pd", "Pd", "Pd", "Pd", "Pd", "Pd", "Pd", "Pd", "La", "La", "Pd", "Pd", "Pd", "Pd"], "cartesian_positions_angstrom": [[-0.158, 11.02, -16.071], [-3.237, 7.943, -16.072], [-1.624, 3.228, -15.306], [1.454, 6.307, -15.306], [-3.73, 5.311, -15.153], [0.473, 1.192, -15.12], [-0.652, 8.39, -15.152], [3.552, 4.271, -15.119], [4.257, 6.654, -14.156], [1.178, 3.575, -14.156], [1.688, 9.033, -13.867], [-1.391, 5.954, -13.866], [-0.015, 11.048, -13.116], [-3.093, 7.969, -13.117], [-0.001, 7.629, -12.153], [-3.08, 4.55, -12.153], [3.049, 4.868, -12.184], [-0.029, 1.789, -12.184], [0.031, 4.688, -12.052], [3.109, 7.767, -12.052], [-1.637, 7.698, -10.371], [1.442, 10.775, -10.37], [-4.537, 7.701, -10.376], [-1.459, 10.78, -10.377], [-1.561, 4.635, -10.373], [1.517, 7.712, -10.372], [1.583, 4.614, -10.362], [-1.495, 1.537, -10.362], [1.538, 6.161, -9.267], [-1.54, 3.085, -9.27], [-1.543, 9.242, -9.262], [-4.621, 6.163, -9.261], [-1.556, 6.163, -9.259], [1.524, 9.24, -9.257], [1.554, 3.087, -9.252], [4.633, 6.166, -9.254], [-0.007, 6.161, -8.179], [3.084, 6.165, -8.179], [0.003, 3.086, -8.179], [3.073, 9.238, -8.18], [-0.011, 9.238, -8.169], [-3.089, 6.16, -8.168], [-3.07, 9.244, -8.164], [-6.148, 6.165, -8.164], [-0.003, 4.623, -7.089], [-0.003, 7.697, -7.082], [3.075, 7.702, -7.088], [3.076, 4.63, -7.083], [0.001, 1.55, -7.082], [-3.081, 4.617, -7.084], [-0.003, 10.779, -7.078], [-3.084, 7.701, -7.077], [1.537, 4.624, -5.993], [1.537, 7.699, -5.992], [-1.541, 4.62, -5.993], [-1.54, 1.544, -5.995], [-1.542, 7.696, -5.99], [1.536, 1.544, -5.988], [1.538, 10.774, -5.99], [4.615, 4.624, -5.991], [-1.54, 3.083, -4.903], [-1.539, 6.156, -4.9], [-4.617, 6.158, -4.901], [1.538, 3.084, -4.9], [1.538, 6.163, -4.901], [1.54, 9.235, -4.9], [-1.539, 9.239, -4.902], [4.617, 6.162, -4.901], [0.0, 0.0, -3.81], [0.0, 3.079, -3.81], [-3.079, 3.079, -3.81], [-3.079, 6.157, -3.81], [3.079, 3.079, -3.81], [3.079, 6.157, -3.81], [0.0, 6.157, -3.81], [0.0, 9.236, -3.81], [0.0, 1.539, -2.721], [0.0, 4.618, -2.721], [-3.079, 4.618, -2.721], [-3.079, 7.696, -2.721], [3.079, 4.618, -2.721], [3.079, 7.696, -2.721], [0.0, 7.696, -2.721], [0.0, 10.775, -2.721], [1.539, 10.775, -1.633], [1.539, 1.539, -1.633], [4.618, 7.696, -1.633], [-1.539, 4.618, -1.633], [-1.539, 7.696, -1.633], [4.618, 4.618, -1.633], [1.539, 4.618, -1.633], [1.539, 7.696, -1.633], [-4.618, 6.157, -0.544], [1.539, 3.079, -0.544], [-1.539, 3.079, -0.544], [-1.539, 6.157, -0.544], [-1.539, 9.236, -0.544], [4.618, 6.157, -0.544], [1.539, 6.157, -0.544], [1.539, 9.236, -0.544], [-3.079, 3.079, 0.544], [-3.079, 6.157, 0.544], [0.0, 0.0, 0.544], [0.0, 3.079, 0.544], [0.0, 6.157, 0.544], [0.0, 9.236, 0.544], [3.079, 3.079, 0.544], [3.079, 6.157, 0.544], [-3.079, 4.618, 1.633], [-3.079, 7.696, 1.633], [0.0, 1.539, 1.633], [0.0, 4.618, 1.633], [0.0, 7.696, 1.633], [0.0, 10.775, 1.633], [3.079, 4.618, 1.633], [3.079, 7.696, 1.633], [4.618, 7.696, 2.721], [-1.539, 4.618, 2.721], [-4.618, 4.618, 2.721], [1.539, 1.539, 2.721], [1.539, 4.618, 2.721], [1.539, 7.696, 2.721], [-1.539, 7.696, 2.721], [4.618, 4.618, 2.721], [-1.539, 3.079, 3.81], [-1.539, 6.157, 3.81], [-4.618, 6.157, 3.81], [1.539, 3.079, 3.81], [1.539, 6.157, 3.81], [1.539, 9.236, 3.81], [-1.539, 9.236, 3.81], [4.618, 6.157, 3.81], [0.0, -0.003, 4.898], [-0.001, 3.079, 4.9], [-3.078, 3.074, 4.901], [-3.076, 6.15, 4.898], [3.079, 3.076, 4.899], [3.078, 6.158, 4.9], [0.0, 6.153, 4.901], [0.002, 9.23, 4.897], [-3.074, 7.688, 5.989], [0.003, 10.767, 5.989], [-0.008, 1.541, 5.99], [3.072, 4.621, 5.992], [-3.075, 4.61, 5.996], [0.006, 7.69, 5.995], [3.077, 7.695, 5.999], [-0.002, 4.616, 5.998], [4.618, 4.621, 7.066], [1.538, 1.544, 7.064], [-1.533, 7.685, 7.078], [-4.613, 4.609, 7.079], [1.536, 4.612, 7.091], [4.614, 7.692, 7.091], [-1.538, 4.609, 7.089], [1.541, 7.685, 7.091], [-4.629, 6.165, 8.142], [-1.549, 9.241, 8.141], [4.627, 6.144, 8.168], [1.549, 3.064, 8.169], [1.547, 9.217, 8.184], [-1.531, 6.138, 8.184], [1.536, 6.157, 8.196], [-1.543, 3.082, 8.195], [-0.017, 9.308, 9.23], [-3.095, 6.229, 9.23], [0.013, 0.025, 9.289], [3.093, 3.104, 9.289], [3.089, 6.082, 9.276], [0.01, 3.004, 9.276], [0.009, 6.139, 9.328], [-3.07, 3.061, 9.328], [-0.631, 7.82, 10.85], [-3.709, 4.742, 10.85], [0.56, 4.478, 10.963], [3.638, 7.557, 10.963], [-0.258, 10.797, 11.05], [-3.336, 7.719, 11.05], [3.179, 4.594, 11.115], [0.101, 1.516, 11.115], [1.568, 8.417, 12.486], [-1.511, 5.34, 12.486], [-4.862, 5.98, 12.997], [-1.784, 9.059, 12.997], [1.65, 5.535, 13.418], [-1.429, 2.458, 13.417], [-3.237, 4.243, 14.468], [-0.158, 7.322, 14.468], [2.585, 7.692, 15.112], [-0.494, 4.614, 15.112], [0.29, 10.004, 14.517], [-2.789, 6.926, 14.518], [4.515, 5.809, 14.015], [1.436, 2.73, 14.015], [-2.47, 3.517, 16.87], [0.608, 6.595, 16.869], [-4.93, 5.988, 15.851], [-1.851, 9.066, 15.851], [-0.658, 1.717, 16.171], [2.421, 4.795, 16.172], [-1.16, 11.454, 17.03], [-4.239, 8.375, 17.031], [3.151, 7.128, 17.676], [0.073, 4.05, 17.676], [0.874, 9.412, 17.426], [-2.204, 6.334, 17.426], [-5.195, 6.251, 18.613], [-2.118, 9.332, 18.613], [-1.27, 2.311, 19.064], [1.807, 5.391, 19.065]]}, "structure_relaxed_in_r2scan": {"lattice_angstrom": [[6.157, 6.157, 0.0], [-6.157, 6.157, 0.0], [3.108, -0.588, 35.52]], "species": ["Pd", "Pd", "La", "La", "Pd", "Pd", "Pd", "Pd", "Pd", "Pd", "Pd", "Pd", "La", "La", "Pd", "Pd", "Pd", "Pd", "Pd", "Pd", "Si", "Si", "Si", "Si", "Si", "Si", "Si", "Si", "C", "C", "C", "C", "C", "C", "C", "C", "Si", "Si", "Si", "Si", "Si", "Si", "Si", "Si", "C", "C", "C", "C", "C", "C", "C", "C", "Si", "Si", "Si", "Si", "Si", "Si", "Si", "Si", "C", "C", "C", "C", "C", "C", "C", "C", "Si", "Si", "Si", "Si", "Si", "Si", "Si", "Si", "C", "C", "C", "C", "C", "C", "C", "C", "Si", "Si", "Si", "Si", "Si", "Si", "Si", "Si", "C", "C", "C", "C", "C", "C", "C", "C", "Si", "Si", "Si", "Si", "Si", "Si", "Si", "Si", "C", "C", "C", "C", "C", "C", "C", "C", "Si", "Si", "Si", "Si", "Si", "Si", "Si", "Si", "C", "C", "C", "C", "C", "C", "C", "C", "Si", "Si", "Si", "Si", "Si", "Si", "Si", "Si", "C", "C", "C", "C", "C", "C", "C", "C", "Si", "Si", "Si", "Si", "Si", "Si", "Si", "Si", "C", "C", "C", "C", "C", "C", "C", "C", "Si", "Si", "Si", "Si", "Si", "Si", "Si", "Si", "Pd", "Pd", "Pd", "Pd", "Pd", "Pd", "Pd", "Pd", "La", "La", "Pd", "Pd", "Pd", "Pd", "Pd", "Pd", "Pd", "Pd", "Pd", "Pd", "La", "La", "Pd", "Pd", "Pd", "Pd", "Pd", "Pd", "Pd", "Pd", "Pd", "Pd", "La", "La", "Pd", "Pd", "Pd", "Pd"], "cartesian_positions_angstrom": [[-0.163, 10.999, -16.09], [-3.243, 7.921, -16.09], [-1.643, 3.23, -15.35], [1.436, 6.308, -15.35], [-3.729, 5.306, -15.112], [0.458, 1.18, -15.127], [-0.651, 8.384, -15.113], [3.537, 4.259, -15.127], [4.252, 6.627, -14.145], [1.174, 3.548, -14.146], [1.723, 9.039, -13.865], [-1.355, 5.96, -13.865], [0.009, 11.029, -13.115], [-3.069, 7.951, -13.116], [-0.009, 7.656, -12.144], [-3.088, 4.577, -12.144], [3.054, 4.822, -12.159], [-0.024, 1.743, -12.159], [0.019, 4.657, -12.07], [3.097, 7.736, -12.07], [-1.648, 7.704, -10.346], [1.43, 10.783, -10.346], [-4.501, 7.687, -10.361], [-1.423, 10.765, -10.361], [-1.57, 4.638, -10.369], [1.509, 7.717, -10.369], [1.565, 4.606, -10.363], [-1.513, 1.527, -10.363], [1.54, 6.161, -9.276], [-1.538, 3.082, -9.276], [-1.541, 9.24, -9.236], [-4.619, 6.162, -9.236], [-1.557, 6.156, -9.249], [1.521, 9.235, -9.249], [1.558, 3.083, -9.254], [4.637, 6.161, -9.254], [-0.007, 6.157, -8.178], [3.086, 6.163, -8.179], [0.007, 3.084, -8.179], [3.072, 9.236, -8.178], [-0.009, 9.23, -8.157], [-3.088, 6.151, -8.157], [-3.07, 9.247, -8.156], [-6.148, 6.168, -8.156], [0.0, 4.62, -7.085], [-0.001, 7.689, -7.076], [3.079, 7.699, -7.086], [3.079, 4.63, -7.076], [0.0, 1.552, -7.077], [-3.079, 4.61, -7.076], [-0.0, 10.778, -7.073], [-3.079, 7.699, -7.074], [1.539, 4.623, -5.991], [1.54, 7.695, -5.992], [-1.539, 4.616, -5.991], [-1.54, 1.544, -5.991], [-1.54, 7.695, -5.988], [1.54, 1.544, -5.988], [1.538, 10.773, -5.988], [4.619, 4.623, -5.987], [-1.539, 3.08, -4.898], [-1.539, 6.155, -4.899], [-4.618, 6.158, -4.899], [1.54, 3.083, -4.899], [1.539, 6.158, -4.899], [1.539, 9.234, -4.899], [-1.539, 9.237, -4.899], [4.618, 6.162, -4.899], [0.0, 0.0, -3.81], [0.0, 3.079, -3.81], [-3.079, 3.079, -3.81], [-3.079, 6.157, -3.81], [3.079, 3.079, -3.81], [3.079, 6.157, -3.81], [0.0, 6.157, -3.81], [0.0, 9.236, -3.81], [0.0, 1.539, -2.721], [0.0, 4.618, -2.721], [-3.079, 4.618, -2.721], [-3.079, 7.696, -2.721], [3.079, 4.618, -2.721], [3.079, 7.696, -2.721], [0.0, 7.696, -2.721], [0.0, 10.775, -2.721], [1.539, 10.775, -1.633], [1.539, 1.539, -1.633], [4.618, 7.696, -1.633], [-1.539, 4.618, -1.633], [-1.539, 7.696, -1.633], [4.618, 4.618, -1.633], [1.539, 4.618, -1.633], [1.539, 7.696, -1.633], [-4.618, 6.157, -0.544], [1.539, 3.079, -0.544], [-1.539, 3.079, -0.544], [-1.539, 6.157, -0.544], [-1.539, 9.236, -0.544], [4.618, 6.157, -0.544], [1.539, 6.157, -0.544], [1.539, 9.236, -0.544], [-3.079, 3.079, 0.544], [-3.079, 6.157, 0.544], [0.0, 0.0, 0.544], [0.0, 3.079, 0.544], [0.0, 6.157, 0.544], [0.0, 9.236, 0.544], [3.079, 3.079, 0.544], [3.079, 6.157, 0.544], [-3.079, 4.618, 1.633], [-3.079, 7.696, 1.633], [0.0, 1.539, 1.633], [0.0, 4.618, 1.633], [0.0, 7.696, 1.633], [0.0, 10.775, 1.633], [3.079, 4.618, 1.633], [3.079, 7.696, 1.633], [4.618, 7.696, 2.721], [-1.539, 4.618, 2.721], [-4.618, 4.618, 2.721], [1.539, 1.539, 2.721], [1.539, 4.618, 2.721], [1.539, 7.696, 2.721], [-1.539, 7.696, 2.721], [4.618, 4.618, 2.721], [-1.539, 3.079, 3.81], [-1.539, 6.157, 3.81], [-4.618, 6.157, 3.81], [1.539, 3.079, 3.81], [1.539, 6.157, 3.81], [1.539, 9.236, 3.81], [-1.539, 9.236, 3.81], [4.618, 6.157, 3.81], [0.001, 0.002, 4.9], [-0.001, 3.08, 4.9], [-3.078, 3.077, 4.9], [-3.077, 6.156, 4.898], [3.08, 3.081, 4.9], [3.077, 6.159, 4.9], [0.001, 6.156, 4.9], [0.002, 9.235, 4.898], [-3.073, 7.695, 5.985], [0.006, 10.773, 5.985], [-0.003, 1.545, 5.99], [3.075, 4.624, 5.99], [-3.073, 4.616, 5.987], [0.006, 7.694, 5.987], [3.078, 7.696, 5.992], [-0.0, 4.618, 5.992], [4.622, 4.628, 7.067], [1.543, 1.55, 7.067], [-1.53, 7.697, 7.074], [-4.609, 4.618, 7.074], [1.536, 4.621, 7.089], [4.614, 7.7, 7.089], [-1.538, 4.613, 7.084], [1.541, 7.692, 7.084], [-4.619, 6.168, 8.144], [-1.54, 9.246, 8.144], [4.629, 6.153, 8.169], [1.55, 3.074, 8.169], [1.551, 9.232, 8.168], [-1.528, 6.154, 8.168], [1.538, 6.162, 8.182], [-1.54, 3.084, 8.182], [0.005, 9.307, 9.228], [-3.074, 6.228, 9.228], [0.018, 0.05, 9.289], [3.097, 3.129, 9.289], [3.082, 6.099, 9.278], [0.004, 3.021, 9.278], [0.007, 6.138, 9.312], [-3.072, 3.06, 9.312], [-0.676, 7.828, 10.838], [-3.755, 4.749, 10.839], [0.59, 4.511, 10.952], [3.669, 7.59, 10.951], [-0.285, 10.803, 11.052], [-3.363, 7.724, 11.052], [3.181, 4.604, 11.14], [0.103, 1.525, 11.14], [1.561, 8.339, 12.42], [-1.517, 5.262, 12.42], [-4.903, 5.989, 12.976], [-1.825, 9.068, 12.976], [1.64, 5.477, 13.444], [-1.439, 2.398, 13.444], [-3.254, 4.247, 14.406], [-0.176, 7.326, 14.406], [2.553, 7.698, 15.086], [-0.526, 4.619, 15.086], [0.286, 9.995, 14.423], [-2.792, 6.916, 14.424], [4.495, 5.8, 14.163], [1.416, 2.722, 14.163], [-2.503, 3.529, 16.801], [0.576, 6.607, 16.8], [-4.939, 5.985, 15.814], [-1.861, 9.064, 15.814], [-0.655, 1.705, 16.273], [2.424, 4.783, 16.274], [-1.164, 11.449, 17.118], [-4.244, 8.37, 17.118], [3.1, 7.169, 17.661], [0.021, 4.091, 17.661], [0.852, 9.415, 17.363], [-2.227, 6.336, 17.363], [-5.124, 6.171, 18.621], [-2.046, 9.25, 18.62], [-1.289, 2.322, 19.055], [1.788, 5.402, 19.056]]}}], "notes_on_the_results": {"notes": ["the search could add or remove atoms at the chemical potentials given, as if from a reservoir, and the interface energy includes what that gained; had the two crystals been their only source, with pure elements left over, the same cells would give 1.10 J/m², or less if those elements reacted in turn"]}, "run_times": ["structure search with the learned potential PET-MAD, 3 runs (131 to 210 atoms): 648 to 1,118 s each on 16 vCPUs (AMD EPYC).", "r²SCAN relaxation in our DFT code, 2 runs (131 to 210 atoms): 155 to 163 s each on 16 vCPUs (AMD EPYC).", "r²SCAN single point in our DFT code (131 atoms): 515 s on 16 vCPUs (Intel Xeon).", "r²SCAN single point in our DFT code (210 atoms): 282 s on 16 vCPUs (AMD EPYC)."]}